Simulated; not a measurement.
{"formula": "PtSnO4", "space_group": "P2/m", "property": "spin–orbit splittings at the band edges", "method": {"name": "r²SCAN with spin–orbit coupling", "program": "dft", "known_error": "In our tests on 11 semiconductors with no atom heavier than tellurium, r²SCAN's split-off energies were typically 5% under the measured ones (in Carrier and Wei, arXiv:cond-mat/0403409), while its gaps are usually too narrow, and its spin splittings have had only one test against measurement (Sakano et al., arXiv:1205.3005)."}, "notes": ["The bands, and so the gap, were made self-consistent with spin–orbit coupling, with no atom moved.", "The crystal has an inversion, which with time reversal keeps every level twofold, so no band's spins are split.", "Coordinates of k are in the reciprocal axes of the conventional cell."], "caution": "The crystal's structure or ground state is in some doubt; see the notes after the results.", "values": {"r²SCAN_gap_without_the_coupling_eV": 0.38, "r²SCAN_gap_with_the_coupling_eV": 0.52, "valence_top_at": "zone-boundary point k = (0, 0.5, 0)", "conduction_bottom_at": "zone-boundary point k = (0.5, 0, −0.5)", "valence_spin_splitting_meV": 0, "valence_spin_splitting_coefficient_α_eV_Å": 0, "conduction_spin_splitting_meV": 0, "conduction_spin_splitting_coefficient_α_eV_Å": 0}, "structure": {"cell": {"a": 4.622, "b": 3.197, "c": 4.666, "beta": 90.5}, "sites": [["Pt", "1a", 0, 0, 0], ["Sn", "1h", 0.5, 0.5, 0.5], ["O", "2m", 0.2951, 0, 0.3141], ["O", "2n", 0.1977, 0.5, 0.8252]], "relaxed_in": "r²SCAN", "starting_structure": "a calculated one from the Open Quantum Materials Database"}, "ground_state": {"method": "r²SCAN", "program": "dft", "energy_above_hull_meV_per_atom": 27, "magnetic_order": "none"}, "notes_on_the_results": {"notes": ["Without the coupling, neither edge is a threefold level that lies clear of the other bands, so no split-off energy is given.", "The remaining notes are on the crystal's structure and ground state.", "In r²SCAN, a gap as narrow as this crystal's is often half the real one, or less."]}, "run_times": {"this_property": ["r²SCAN+SOC single point with band energies (6 atoms, 192 k-points, with a search for the band edges over many further k-points): 9 s on 16 vCPUs (Intel Xeon)."]}}